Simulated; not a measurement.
{"formula": "Na5NpSe6", "space_group": "C2/m", "property": "magnetic ordering temperature, exchange couplings and magnons", "method": {"name": "r²SCAN linear response, with a classical Monte Carlo", "program": "The DFT code and UppASD 6.0.2"}, "notes": ["The spins are turned slightly, with all the electrons free to relax, and the energy is mapped on E = −Σ J e·e over pairs of unit vectors, so a positive J favours parallel spins.", "The response is on a k-mesh of 288 points, with 132 empty bands and a smearing of 0.1 eV.", "The Curie–Weiss temperature is much rougher than an ordering temperature, and can have the wrong sign where couplings compete.", "An element's sites are numbered as they come in the structure.", "The remaining notes are on the crystal's structure and ground state.", "A partly filled 5f shell has several states in r²SCAN, and a calculation can end in one that is up to 0.1 eV per atom above the lowest, with another gap and another ranking of the magnetic orders.", "The ground state's moments on neptunium are the spins alone, without the orbital moments that spin–orbit coupling brings. The real moments on neptunium, and their order, may be quite different, or they may vanish.", "r²SCAN+rVV10 can give a metal moments that are too large, or that the real one lacks, and can choose the wrong order."], "caution": "Some of these results are doubtful; see the notes after them.", "values": {"curie_temperature_K": null}, "structure": {"cell": {"a": 7.208, "b": 12.51, "c": 7.11, "beta": 110.26}, "sites": [["Na", "2a", 0, 0, 0], ["Na", "4g", 0, 0.3239, 0], ["Na", "4h", 0, 0.1675, 0.5], ["Np", "2d", 0, 0.5, 0.5], ["Se", "4i", 0.2755, 0, 0.7322], ["Se", "8j", 0.2315, 0.3469, 0.735]], "relaxed_in": "r²SCAN+rVV10", "starting_structure": "a calculated one from the Alexandria database"}, "ground_state": {"method": "r²SCAN+rVV10", "program": "dft", "energy_above_hull_meV_per_atom": 105, "magnetic_order": "ferrimagnetic"}, "notes_on_the_results": {"notes": ["Because of the f moments of Np, none of the figures below is given as a value.", "In this calculation it is a metal. Its spins are Np 2.13 μB, within atomic spheres. The moments on Se1 (0.29 μB) and Se2 (0.24 μB) count as induced, and not as spins. Spin–orbit coupling is left out, and the functional describes the f moments of Np badly, so what follows may be far from the truth.", "The chief couplings in meV, each with the first atom's number of such neighbours: Np–Np +1.07 (2 at 7.11 Å), +0.26 (4 at 7.22 Å), +0.13 (2 at 7.22 Å), −1.17 (2 at 8.19 Å), −0.42 (4 at 9.22 Å), +0.21 (4 at 10.97 Å), +0.18 (2 at 11.75 Å). They are chosen by strength, number and nearness, and the strongest left out is Np–Np +0.20 (4 at 12.49 Å).", "All of one atom's couplings add up to: Np +0.51 meV. The model fades them out between 7 and 14 Å, and each sum is of the faded ones, though the chief couplings are given whole. Couplings that aren't listed change these sums markedly.", "Cooled in UppASD, the model ends in a spiral or canted state, 2.1 meV per spin below this order. That gain is 89.1% of the cooled state's energy. In that state the Np–Np pairs at 8.19 Å that are parallel in this order have a mean cosine of −1.00, and the Np–Np pairs at 9.22 Å that are parallel in this order have a mean cosine of −0.35.", "In a classical Monte Carlo (UppASD) the cooled state orders at 11 K, against 18 K in mean field. That state isn't the collinear order that was calculated. Couplings from small turns may not hold so far from the calculated order, so they suggest only that turning some spins would lower it. The order's stiffness depends on distant couplings, which fade out of the model between 7 and 14 Å, so the Monte Carlo's figure is rough. The Curie–Weiss temperature is +2.0 K.", "The remaining notes are on the crystal's structure and ground state.", "The ground state's Fermi level lies about 0.2 eV below a gap of about 0.4 eV, with 1 hole between them for every 12 atoms. r²SCAN puts the filled 5f levels of neptunium too high and the empty ones too low, which can close a gap, and then makes its magnetic order unreliable."]}, "run_times": {"this_property": ["r²SCAN single point (12 atoms, 60 k-points, spin-polarised, light settings): 45 s on 4 vCPUs (AMD EPYC).", "r²SCAN single point with exchange couplings (12 atoms, 288 k-points, spin-polarised): 8.5 min on 16 vCPUs (AMD EPYC).", "UppASD, classical Heisenberg Monte Carlo temperature scan with the model's ground state (1 spin and 17 couplings per cell, supercells of some thousands of spins): 86 s on 16 vCPUs (AMD EPYC).", "Together these used 2.7 vCPU-hours."]}}